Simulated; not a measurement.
{"material": "NbPt₂ on diamond(001)", "family": "contacts to diamond", "design": {"semiconductor": "diamond", "face": "(001)", "contact": "NbPt2", "termination": null}, "name": "NbPt₂ on diamond(001)", "semiconductor": "diamond", "semiconductor_face": "(001)", "contact": "NbPt2", "contact_structure": "relaxed from COD 1523673", "contact_space_group": "Immm", "spin": "none, so any magnetic order is left out", "terminating_element": null, "segregated_element": null, "method": "Periodic cells of alternating semiconductor and contact, each with two interfaces and its own orientation of the contact, which takes the strain. The learned potential PET-MAD chose each cell's endings and arrangement. Our DFT code then relaxed all but the semiconductor's middle in r²SCAN (PAW, 480 eV). A barrier joins r²SCAN's Fermi level to the bulk's HSE06 band edges through the electrostatic potential in that middle, with spin–orbit coupling in the valence edge. It and the interface energy are means of the cell's two interfaces. The interface energy is against the bulk semiconductor and the strained contact, whose strain energy is the learned potential's, at the chemical potentials given, which are in the middle of any range that is left free, and against the pure element for any added atoms. That with no reservoir has each cell at the potentials that favour it least, of those that the two crystals allow. A relaxation has settled once its forces are under 0.12 eV/Å and the next step promises under 0.03 eV, or once they are under 0.35 eV/Å and two steps have gained under 0.03 eV.", "check_against_measurements": {"summary": "This method failed its comparison with measurements on such contacts. Against published hole barriers of 38 contacts on bare or terminated diamond, it was 0.62 eV off (root mean square), and 0.31 eV too high on average. The difference between two contacts or terminations was 0.66 eV off, which ties with the 0.67 eV of predicting none. Compounds and interface energies are unchecked. That comparison came before terminated faces were made to keep their order, and a rerun of most of those cases was no better. The calculated gap is 5.30 eV, against a measured 5.47 (as quoted by Baumann and Nemanich, Journal of Applied Physics 83, 2072, 1998). So these values are this method's, and aren't known to be a real contact's.", "properties": {}}, "notes": ["with one cell, the barrier is that of the arrangement found, and another search could give a different one", "every interface is clean and at 0 K; the search lets the outer 3 to 4 Å of each crystal mix, which for a reactive metal can take up most or all of the contact, as that may be only 11 Å thick", "the search is short and can miss the lowest arrangement, and the barriers have no image lowering or band bending", "the k-mesh is shifted to leave out the zone's centre, so states at a band's very edge aren't sampled; a negative barrier means that the Fermi level lies in the band, and its size is rough", "VASP supplied the band edges' small steps from the k-mesh to the true extrema, and the spin–orbit shift"], "electron_barrier_eV": 4.21, "hole_barrier_eV": 1.09, "hse06_band_gap_eV": 5.3, "interface_energy_J_per_m2": 4.75, "interface_energy_with_no_reservoir_J_per_m2": 5.0, "values_are": "means over the cells", "cells_without_a_result": 0, "barrier_standard_error_eV": 0.14, "barrier_standard_error_is": "from the 0.14 eV by which such a contact's cells usually scatter", "chemical_potentials_against_the_elements_eV": {"C": 0.0, "Nb": -1.16, "Pt": -0.58}, "cells": [{"contact_face": "(011)", "contact_strains_percent": [2.7, -6.4], "area_angstrom2": 38.0, "formula": "C120Nb10Pt18", "electron_barrier_eV": 4.21, "hole_barrier_eV": 1.09, "interface_energy_J_per_m2": 4.75, "k_mesh": [6, 4, 1], "largest_force_eV_per_angstrom": 0.32, "relaxation_settled": true, "thickest_mixed_layer_angstrom": 0.0, "contact_atoms": 28, "contact_atoms_over_3.6_angstrom_from_the_semiconductors": 18, "structure_from_the_learned_potential": {"lattice_angstrom": [[-5.035, 0.0, 0.0], [-2.518, -7.553, 0.0], [-0.702, 0.025, 30.265]], "species": ["Pt", "Pt", "Pt", "Pt", "Pt", "Pt", "Nb", "Nb", "C", "C", "C", "C", "C", "C", "C", "C", "C", "C", "C", "C", "C", "C", "C", "C", "C", "C", "C", "C", "C", "C", "C", "C", "C", "C", "C", "C", "C", "C", "C", "C", "C", "C", "C", "C", "C", "C", "C", "C", "C", "C", "C", "C", "C", "C", "C", "C", "C", "C", "C", "C", "C", "C", "C", "C", "C", "C", "C", "C", "C", "C", "C", "C", "C", "C", "C", "C", "C", "C", "C", "C", "C", "C", "C", "C", "C", "C", "C", "C", "C", "C", "C", "C", "C", "C", "C", "C", "C", "C", "C", "C", "C", "C", "C", "C", "C", "C", "C", "C", "C", "C", "C", "C", "C", "C", "C", "C", "C", "C", "C", "C", "C", "C", "C", "C", "C", "C", "C", "C", "Nb", "Nb", "Pt", "Pt", "Pt", "Pt", "Pt", "Pt", "Nb", "Nb", "Nb", "Pt", "Pt", "Pt", "Pt", "Pt", "Pt", "Nb", "Nb", "Nb"], "cartesian_positions_angstrom": [[-3.03, -4.027, -13.514], [-3.799, -1.51, -13.484], [-7.16, -6.549, -13.384], [-1.313, -0.868, -12.223], [-4.742, -5.832, -11.967], [-5.004, -3.209, -11.756], [-2.063, -4.755, -11.258], [-3.76, -0.384, -11.0], [-5.017, -6.405, -9.89], [-2.449, -6.309, -9.863], [-2.524, -1.724, -9.689], [-2.524, -3.316, -9.696], [-5.042, -3.278, -9.672], [-5.045, -1.714, -9.648], [-3.749, -6.34, -9.054], [-6.256, -6.288, -8.984], [-1.27, -1.359, -8.888], [-3.777, -3.676, -8.896], [-1.258, -3.679, -8.872], [-3.774, -1.344, -8.839], [-3.769, -5.021, -8.098], [-1.242, -0.036, -8.081], [-6.273, -5.004, -8.063], [-3.764, -0.02, -8.028], [-3.774, -2.535, -7.877], [-1.263, -2.514, -7.878], [-2.509, -5.033, -7.17], [-5.02, -5.028, -7.169], [0.006, -0.01, -7.15], [-2.497, -0.01, -7.156], [-2.517, -2.522, -7.033], [-5.034, -2.525, -7.041], [-5.029, -6.294, -6.266], [-2.52, -6.294, -6.262], [-2.518, -3.795, -6.204], [-5.027, -3.797, -6.204], [-5.035, -1.256, -6.206], [-2.51, -1.247, -6.199], [-6.292, -6.293, -5.36], [-3.776, -6.289, -5.36], [-3.775, -1.246, -5.326], [-6.289, -3.796, -5.331], [-3.774, -3.798, -5.324], [-1.251, -1.251, -5.32], [-6.29, -5.041, -4.45], [-3.778, -2.52, -4.446], [-3.78, -7.547, -4.45], [-3.781, -5.042, -4.444], [-6.291, -7.55, -4.449], [-1.258, -2.527, -4.441], [-5.036, -5.036, -3.561], [-5.036, -2.518, -3.561], [-2.518, -5.036, -3.561], [-2.518, -2.518, -3.561], [-2.518, 0.0, -3.561], [0.0, 0.0, -3.561], [-5.036, -3.777, -2.67], [-5.036, -1.259, -2.67], [-2.518, -3.777, -2.67], [-2.518, -1.259, -2.67], [-5.036, -6.294, -2.67], [-2.518, -6.294, -2.67], [-3.777, -6.294, -1.78], [-3.777, -3.777, -1.78], [-6.294, -6.294, -1.78], [-6.294, -3.777, -1.78], [-1.259, -1.259, -1.78], [-3.777, -1.259, -1.78], [-3.777, -5.036, -0.89], [-3.777, -2.518, -0.89], [-6.294, -5.036, -0.89], [-1.259, -2.518, -0.89], [-1.259, 0.0, -0.89], [-3.777, 0.0, -0.89], [-2.518, -7.553, 0.0], [-2.518, -5.036, 0.0], [-5.036, -7.553, 0.0], [-5.036, -5.036, 0.0], [-5.036, -2.518, 0.0], [-2.518, -2.518, 0.0], [-2.518, -6.294, 0.89], [-2.518, -3.777, 0.89], [-5.036, -6.294, 0.89], [-5.036, -3.777, 0.89], [-5.036, -1.259, 0.89], [-2.518, -1.259, 0.89], [-3.777, -1.259, 1.78], [-6.294, -6.294, 1.78], [-1.259, -1.259, 1.78], [-3.777, -6.294, 1.78], [-3.777, -3.777, 1.78], [-1.259, -3.777, 1.78], [-6.294, -7.553, 2.67], [-6.294, -5.036, 2.67], [-3.777, -7.553, 2.67], [-3.777, -5.036, 2.67], [-3.777, -2.518, 2.67], [-1.259, -2.518, 2.67], [-2.518, -2.518, 3.561], [-5.036, -7.553, 3.561], [-5.036, -2.518, 3.561], [-2.518, -7.553, 3.561], [-2.518, -5.036, 3.561], [-5.036, -5.036, 3.561], [-2.514, -6.293, 4.394], [-5.034, -6.294, 4.392], [-5.043, -1.254, 4.477], [-2.524, -1.254, 4.482], [-5.042, -3.784, 4.487], [-2.527, -3.781, 4.492], [-6.288, -6.277, 5.228], [-3.772, -6.308, 5.23], [-3.787, -1.245, 5.365], [-3.792, -3.816, 5.396], [-1.264, -1.239, 5.405], [-6.299, -3.786, 5.416], [-6.297, -7.473, 6.186], [-3.774, -5.152, 6.222], [-3.767, -7.466, 6.232], [-6.291, -5.129, 6.234], [-3.804, -2.529, 6.321], [-1.28, -2.476, 6.388], [-5.02, -7.103, 6.993], [-5.03, -5.539, 7.006], [-2.516, -7.1, 7.035], [-2.502, -5.499, 7.034], [-2.577, -2.503, 7.206], [-5.049, -2.408, 7.224], [-3.777, -0.877, 8.341], [-2.96, -4.062, 8.599], [-5.062, -5.619, 9.096], [-5.316, -2.992, 9.295], [-1.191, -0.405, 9.57], [-2.905, -2.27, 10.727], [-6.262, -7.308, 10.828], [-1.989, -4.788, 10.856], [-5.414, -1.667, 11.898], [-3.715, -6.673, 11.965], [-4.527, -4.17, 11.92], [-2.844, -0.953, 13.238], [-6.179, -5.983, 13.287], [-2.009, -3.472, 13.232], [-0.368, -0.287, 14.37], [-3.723, -5.322, 14.376], [-4.587, -2.81, 14.32], [-2.007, -2.12, 15.642], [-5.345, -7.13, 15.709], [-6.233, -4.627, 15.688]]}, "structure_relaxed_in_r2scan": {"lattice_angstrom": [[-5.035, 0.0, 0.0], [-2.518, -7.553, 0.0], [-0.911, -0.171, 30.29]], "species": ["Pt", "Pt", "Pt", "Pt", "Pt", "Pt", "Nb", "Nb", "C", "C", "C", "C", "C", "C", "C", "C", "C", "C", "C", "C", "C", "C", "C", "C", "C", "C", "C", "C", "C", "C", "C", "C", "C", "C", "C", "C", "C", "C", "C", "C", "C", "C", "C", "C", "C", "C", "C", "C", "C", "C", "C", "C", "C", "C", "C", "C", "C", "C", "C", "C", "C", "C", "C", "C", "C", "C", "C", "C", "C", "C", "C", "C", "C", "C", "C", "C", "C", "C", "C", "C", "C", "C", "C", "C", "C", "C", "C", "C", "C", "C", "C", "C", "C", "C", "C", "C", "C", "C", "C", "C", "C", "C", "C", "C", "C", "C", "C", "C", "C", "C", "C", "C", "C", "C", "C", "C", "C", "C", "C", "C", "C", "C", "C", "C", "C", "C", "C", "C", "Nb", "Nb", "Pt", "Pt", "Pt", "Pt", "Pt", "Pt", "Nb", "Nb", "Nb", "Pt", "Pt", "Pt", "Pt", "Pt", "Pt", "Nb", "Nb", "Nb"], "cartesian_positions_angstrom": [[-2.91, -3.883, -13.463], [-3.756, -1.427, -13.492], [-7.094, -6.436, -13.43], [-1.249, -0.734, -12.302], [-4.674, -5.728, -12.033], [-5.0, -3.094, -11.72], [-2.018, -4.76, -11.229], [-3.684, -0.331, -11.04], [-5.037, -6.41, -9.874], [-2.458, -6.267, -9.85], [-2.531, -1.706, -9.714], [-2.536, -3.323, -9.702], [-5.036, -3.277, -9.666], [-5.045, -1.732, -9.682], [-3.756, -6.323, -9.056], [-6.265, -6.274, -8.965], [-1.274, -1.355, -8.91], [-3.78, -3.68, -8.891], [-1.26, -3.675, -8.879], [-3.77, -1.349, -8.857], [-3.771, -5.016, -8.099], [-1.25, -0.032, -8.096], [-6.276, -4.995, -8.056], [-3.771, -0.018, -8.039], [-3.778, -2.526, -7.882], [-1.268, -2.51, -7.89], [-2.513, -5.034, -7.171], [-5.019, -5.03, -7.166], [-0.001, -0.001, -7.162], [-2.504, -0.005, -7.165], [-2.52, -2.514, -7.041], [-5.038, -2.514, -7.048], [-5.031, -6.295, -6.264], [-2.519, -6.292, -6.266], [-2.52, -3.792, -6.218], [-5.031, -3.79, -6.217], [-5.037, -1.243, -6.214], [-2.514, -1.241, -6.21], [-6.293, -6.291, -5.358], [-3.773, -6.291, -5.359], [-3.776, -1.242, -5.33], [-6.293, -3.794, -5.34], [-3.775, -3.788, -5.333], [-1.257, -1.249, -5.328], [-6.294, -5.035, -4.452], [-3.776, -2.517, -4.448], [-3.776, -7.55, -4.453], [-3.778, -5.036, -4.451], [-6.296, -7.548, -4.45], [-1.26, -2.525, -4.449], [-5.036, -5.036, -3.561], [-5.036, -2.518, -3.561], [-2.518, -5.036, -3.561], [-2.518, -2.518, -3.561], [-2.518, 0.0, -3.561], [0.0, 0.0, -3.561], [-5.036, -3.777, -2.67], [-5.036, -1.259, -2.67], [-2.518, -3.777, -2.67], [-2.518, -1.259, -2.67], [-5.036, -6.294, -2.67], [-2.518, -6.294, -2.67], [-3.777, -6.294, -1.78], [-3.777, -3.777, -1.78], [-6.294, -6.294, -1.78], [-6.294, -3.777, -1.78], [-1.259, -1.259, -1.78], [-3.777, -1.259, -1.78], [-3.777, -5.036, -0.89], [-3.777, -2.518, -0.89], [-6.294, -5.036, -0.89], [-1.259, -2.518, -0.89], [-1.259, 0.0, -0.89], [-3.777, 0.0, -0.89], [-2.518, -7.553, 0.0], [-2.518, -5.036, 0.0], [-5.036, -7.553, 0.0], [-5.036, -5.036, 0.0], [-5.036, -2.518, 0.0], [-2.518, -2.518, 0.0], [-2.518, -6.294, 0.89], [-2.518, -3.777, 0.89], [-5.036, -6.294, 0.89], [-5.036, -3.777, 0.89], [-5.036, -1.259, 0.89], [-2.518, -1.259, 0.89], [-3.777, -1.259, 1.78], [-6.294, -6.294, 1.78], [-1.259, -1.259, 1.78], [-3.777, -6.294, 1.78], [-3.777, -3.777, 1.78], [-1.259, -3.777, 1.78], [-6.294, -7.553, 2.67], [-6.294, -5.036, 2.67], [-3.777, -7.553, 2.67], [-3.777, -5.036, 2.67], [-3.777, -2.518, 2.67], [-1.259, -2.518, 2.67], [-2.518, -2.518, 3.561], [-5.036, -7.553, 3.561], [-5.036, -2.518, 3.561], [-2.518, -7.553, 3.561], [-2.518, -5.036, 3.561], [-5.036, -5.036, 3.561], [-2.516, -6.295, 4.395], [-5.034, -6.296, 4.397], [-5.042, -1.251, 4.482], [-2.52, -1.255, 4.488], [-5.043, -3.782, 4.484], [-2.525, -3.782, 4.494], [-6.292, -6.28, 5.231], [-3.77, -6.307, 5.24], [-3.785, -1.246, 5.372], [-3.795, -3.808, 5.388], [-1.26, -1.235, 5.419], [-6.294, -3.792, 5.419], [-6.301, -7.463, 6.191], [-3.775, -5.135, 6.211], [-3.762, -7.463, 6.249], [-6.292, -5.123, 6.228], [-3.81, -2.536, 6.297], [-1.282, -2.49, 6.382], [-5.026, -7.084, 7.019], [-5.034, -5.533, 6.998], [-2.504, -7.105, 7.047], [-2.5, -5.483, 7.037], [-2.58, -2.546, 7.178], [-5.037, -2.397, 7.203], [-3.862, -0.919, 8.369], [-3.006, -4.046, 8.569], [-5.07, -5.688, 9.054], [-5.386, -3.06, 9.36], [-1.254, -0.495, 9.633], [-2.962, -2.346, 10.76], [-6.302, -7.356, 10.825], [-2.101, -4.896, 10.806], [-5.481, -1.73, 11.929], [-3.754, -6.74, 12.031], [-4.645, -4.238, 11.873], [-2.937, -1.014, 13.23], [-6.277, -6.037, 13.288], [-2.119, -3.548, 13.216], [-0.47, -0.381, 14.39], [-3.805, -5.4, 14.412], [-4.682, -2.912, 14.336], [-2.173, -2.208, 15.592], [-5.486, -7.22, 15.691], [-6.313, -4.708, 15.759]]}}], "notes_on_the_results": {"notes": ["the search could add or remove atoms at the chemical potentials given, as if from a reservoir, and the interface energy includes what that gained; had the two crystals been their only source, with pure elements left over, the same cells would give 5.00 J/m², or less if those elements reacted in turn"]}, "run_times": ["structure search with the learned potential PET-MAD (148 atoms): 663 s on 16 vCPUs (Intel Xeon).", "r²SCAN relaxation in our DFT code (148 atoms): 427 s on 16 vCPUs (AMD EPYC).", "r²SCAN single point in our DFT code (148 atoms): 229 s on 16 vCPUs (AMD EPYC)."]}